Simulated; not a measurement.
{"formula": "FrAuSiS3", "space_group": "C2/m", "property": "refractive index and optical absorption", "method": {"name": "r²SCAN+rVV10 by independent particles, moved to HSE06's gap, without excitons, local fields, phonons or spin–orbit coupling", "program": "dft", "known_error": "In our tests on 54 crystals with direct gaps over 1.2 eV, it missed the refractive index measured below the gap by 3% on average, while Abbe numbers were about a quarter too high, and absorption near the edge was often only half the measured."}, "notes": ["If p, d or f levels of Au form a band edge, spin–orbit coupling mixes them, which can brighten a weak or forbidden transition, though not one that parity forbids, and can shrink the spread between polarisations.", "The onsets share the error of HSE06's gap. In our tests on 150 semiconductors to which it gave 1 to 4 eV, HSE06 missed the measured gap by 0.3 eV on average, and was up to about 1 eV too narrow in ionic ones.", "Coordinates of k are in the reciprocal axes of the conventional cell.", "The remaining notes are on the crystal's structure and ground state.", "Nearly all the compounds of Fr from which the hull is built are copies of like elements' compounds, so a missing competing phase is likelier than usual.", "The gap in r²SCAN+rVV10 is typically 20 to 30% too narrow, by our tests."], "caution": "Some of these results are doubtful; see the notes after them.", "structure": {"cell": {"a": 13.048, "b": 7.252, "c": 7.955, "beta": 114.25}, "sites": [["Fr", "4i", 0.1639, 0, 0.7633], ["Au", "4g", 0, 0.2617, 0], ["Si", "4i", 0.439, 0, 0.6139], ["S", "4i", 0.3816, 0, 0.3156], ["S", "8j", 0.113, 0.2505, 0.3109]], "relaxed_in": "r²SCAN+rVV10", "starting_structure": "a guess, made by putting other elements into another crystal's structure, with its cell estimated from like compounds, by learned potentials and a fit to DFT's volumes"}, "values": {"refractive_index_at_long_wavelengths": 2.13, "electronic_permittivity": 4.56, "refractive_index_at_589_nm": 2.22, "refractive_index_at_589_nm_by_polarisation": {"at 3° from a": 2.09, "along b": 2.2, "nearly perpendicular to the ab plane": 2.35}, "birefringence_at_long_wavelengths": 0.23, "birefringence_at_589_nm": 0.265, "abbe_number": 19, "onset_of_direct_absorption_at_1_per_μm_eV": 3.67, "onset_above_band_gap_eV": 0.74, "onset_of_direct_absorption_at_10_per_μm_eV": 4.13, "direct_absorption_at_589_nm_per_μm": 0, "efficiency_of_an_ideal_solar_cell_0.5_μm_thick_by_direct_absorption_percent": 0.8}, "ground_state": {"method": "r²SCAN+rVV10", "program": "dft", "energy_above_hull_meV_per_atom": 0, "magnetic_order": "none"}, "notes_on_the_results": {"notes": ["Every transition is moved up by 0.65 eV, which makes the least direct gap 3.26 eV, as in HSE06. The band gap in HSE06 is 2.93 eV, and without phonons nothing is absorbed between the two.", "The transition across r²SCAN+rVV10's least direct gap, at a point near k = (0.12, 0, −0.39), is forbidden or nearly so: its Kane energy 2|p|²/m is under 0.01 eV. The first transition at that point whose mean Kane energy is 1 eV or more lies 0.49 eV higher.", "Direct absorption that is under 1 per μm, but can still matter in a thick piece, begins at the least direct gap of 3.26 eV.", "Some polarisation reaches 1 per μm at 3.65 eV, and at 3.94 eV all of them do, a spread of 0.29 eV. The first polarisation lies along b and the last at 20° from a, 90° apart.", "Up to 10 eV, the mean ε₂, smoothed by 0.1 eV, has peaks of 6.0 at 6.3 eV and 6.0 at 8.3 eV.", "Sunlight (AM1.5G) offers 2.3 mA/cm² above the band gap of 2.93 eV, of which a film 500 nm thick on a mirror, with no reflection at its front, absorbs 0.3 by direct transitions. With only the radiative loss of a perfect absorber with that gap, a film's efficiency would be 0.8%. With so indirect a gap a real film also absorbs with a phonon's help, as silicon does, and could be far more efficient.", "Spin–orbit coupling, which is left out, narrows the least direct gap by 0.11 eV, and may move the onsets by as much."]}, "run_times": {"this_property": ["HSE06 single point with band energies (12 atoms, 30 k-points, bands at 4 k-points): 20 s on 32 vCPUs (Intel Xeon).", "r²SCAN+rVV10 single point with independent-particle optics, 2 runs (12 atoms, 48 k-points): 48 s (1 k-point for the optics, 27 empty bands) and 13 min (61 empty bands, k·p interpolation between the k-points) on 4 vCPUs (Intel Xeon).", "Together these used 66 vCPU-minutes."]}}